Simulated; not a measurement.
{"formula": "Rh8AuB5", "space_group": "C2/m", "property": "Mössbauer parameters", "of": {"nucleus": "197Au"}, "method": {"name": "r²SCAN", "program": "dft", "known_error": "Those of linear gold(I) were 11 to 38% too small, and those of square-planar gold(III) up to 1.9 mm/s off, most of all where the measured one is near zero."}, "notes": ["Spin–orbit coupling is left out, which can move the gradients at and beside Au. In our tests it moved some heavy elements' by next to nothing, and Bi's in Bi₂Se₃ by over half."], "structure": {"cell": {"a": 14.345, "b": 3.142, "c": 7.521, "beta": 101.93}, "sites": [["Rh", "4i", 0.0624, 0, 0.6693], ["Rh", "4i", 0.2685, 0, 0.3393], ["Rh", "4i", 0.3339, 0, 0.0052], ["Rh", "4i", 0.4015, 0, 0.6846], ["Au", "2a", 0, 0, 0], ["B", "2d", 0, 0.5, 0.5], ["B", "4i", 0.154, 0, 0.4767], ["B", "4i", 0.1999, 0, 0.8364]], "relaxed_in": "r²SCAN", "starting_structure": "a calculated one from the Alexandria database"}, "values": {"sites": {"Au": {"isomer_shift_mm_per_s": null, "quadrupole_splitting_mm_per_s": -0.39, "Vzz_1e21_V_per_m2": -3.62, "asymmetry": 0.19, "Vzz_axis": "at 51° to its shortest bond (to Rh)"}}}, "ground_state": {"method": "r²SCAN", "program": "dft", "energy_above_hull_meV_per_atom": 62, "magnetic_order": "none"}, "notes_on_the_results": {"notes": ["The parameters are for atoms at rest. Velocities are for the γ ray of 77.3 keV. The splitting has the sign of eQVzz, for the ground level's tabulated quadrupole moment Q of +547 mb (Stone, IAEA, INDC(NDS)-0833, 2021).", "At Au the isomer shift comes out as +1.30 mm/s.", "By Löwdin's projections in the DFT code, Au's d orbitals hold 9.68 electrons, and dxy + dx²−y² − (dxz + dyz)/2 − dz² is +0.04, with z along the axis of Vzz. These counts move charge from anions to cations, so they compare only between sites with like neighbours, and to about 0.03 electron. A positive imbalance makes Vzz more positive, but uneven p orbitals, which aren't counted, often outweigh it.", "The isomer shift is against a source in Pt, from the density at the nucleus by a straight line that is fitted to the measured shifts of 12 sites. It misses those by nearly a fifth of their range, so the shift isn't given as a value."]}, "run_times": {"this_property": ["r²SCAN single point with electric field gradients (14 atoms, 1,280 k-points): 34 s on 16 vCPUs (Intel Xeon).", "r²SCAN single point with electric field gradients on a coarser k-mesh as a check (14 atoms, 648 k-points): 47 s on 4 vCPUs (Intel Xeon).", "r²SCAN single point (14 atoms, 648 k-points): 22 s on 16 vCPUs (AMD EPYC).", "Together these used 18 vCPU-minutes."]}}